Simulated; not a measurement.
{"property": "core-level binding energies and their shifts (XPS)", "surface": "bare Cu₂O(111)", "species": "iPrOH (isopropanol), adsorbed whole. Its O is bonded to 1 Cu of the surface. It donates 1 hydrogen bond.", "structure_from": "r²SCAN+rVV10 in our DFT code relaxed it, after a search with a learned potential. It's the lowest structure found in which the adsorbate stays whole, and its reactions, which may lead lower, weren't searched for. In that functional it lies at -1.41 eV from the clean slab and the free adsorbate.", "series": ["Core levels after adsorption of water and the alcohols, ROH, on bare Cu₂O(111), changing the group R", "Core levels after adsorption of iPrOH on bare oxides, changing the oxide"], "slab": "The slab was cut from the bulk crystal, with 4 trilayers, of which the lowest 2 are held. Its back is bare and relaxed. Here its cell has 33 O, 64 Cu, 3 C and 8 H in all, on 1.24 nm², which makes 0.81 of the added species per nm². This is the stoichiometric face, whose singly bonded Cu have sunk sideways, 1.6 Å from their sites, and move easily. A face without them may be more stable, and wasn't tried. The clean face is metastable, as a rearranged form of a slab of 96 atoms lies about 0.1 eV lower in r²SCAN+rVV10.", "definition": "A binding energy is the energy that takes one electron out of that atom's core shell, with the other electrons relaxed and the nuclei held, as in the main line of an X-ray photoelectron spectrum (XPS). It counts from the clean face's vacuum level, with the substrate's own lines held where they are on the clean face, as spectra are aligned in practice. A measured spectrum counts from the sample's Fermi level, and so lies several eV lower, so it's the distances between the lines here, the substrate's included, that compare with one. A shift is this line less the other, so that a positive one is a higher binding energy. Its initial-state part is the change in the depth of the shell's Kohn–Sham level without a hole, and its final-state part is the rest, which is negative where the hole is better screened. Satellites, multiplets and vibrations are left out.", "method": "Plane-wave PAW DFT in VASP 6.6.1, in r²SCAN, HSE06 and PBEsol, all on that one structure, with a cutoff of 450 eV, real-space projectors, Gaussian smearing of 0.05 eV, the Γ point, and the Coulomb kernel cut off across the vacuum. The PAW files are O, Cu, C and H. Each energy is the difference of two self-consistent total energies, with and without the hole (ΔSCF). The hole is spherical and has no spin, and the rest of the core is frozen. The runs have no spin. The electron leaves the slab. Our own classical correction turns the thin slab, with a hole in every cell, into a thick solid with one hole. It treats the hole as a charge in a layered dielectric (after Komsa and Pasquarello, Phys. Rev. Lett. 110, 095505, 2013), whose permittivity is the slab's own answer to a field in r²SCAN. With a hole the bands' fillings are held, with few or no empty bands, so VASP's warnings of too few bands and of their order are expected. The energy is minimised until a step gains under 3 meV, or for at most 16 steps (twice, if those still gain over 30), in PBEsol from the ground state's orbitals, and then in each other functional from the last one's. That aims at the state which grows out of the ground state, though where the hole pulls an empty level down, electrons can drift into it. Charges are Bader's, from critic2, and count the hole's own. They're only a rough guide to a shift, since a hole makes its atom's basin swell, and the border between two atoms of one element moves easily. So a species' gain of Bader electrons overstates what the hole draws from the slab, most of all where its atom is bonded to the surface. A bond here is a distance within about 0.4 Å of the sum of two covalent radii.", "scale": "The calculation gives only differences, so each functional is made to match one measured line of each element, which no shift depends on: O 1s at 539.9 eV in H2O gas (as given by Ozaki et al., 2016); C 1s at 290.84 eV in CH4 gas (as given by Wang and Chong, 2025); Cu 2p3/2 at 932.7 eV from the Fermi level in copper (as given by the X-Ray Data Booklet), with HSE06 made to match r²SCAN on Cu(hfac)(vtms) gas instead. ", "known_errors": "Our lab check was on OH, water and small molecules on oxides, half of them on TiO₂. r²SCAN missed 14 measured shifts between two lines of one element in one sample by 0.30 eV on average, or 11% of their mean size (HSE06 by 0.31 eV and PBEsol by 0.29 eV), and by 1.1 at most, and had the right sign in 14 of the 14 of 0.2 eV or more. It missed 4 distances between lines of unlike elements by 0.34 eV on average, or 0.16% (HSE06 by 0.26 eV and PBEsol by 0.53 eV), and by 0.5 at most. That met our own marks. It had no case like this one, with such a species on this sort of substrate, so these values' errors may be larger. A transition metal's own line in a compound is less sure: r²SCAN missed 6 measured shifts of Ti, Cr, Fe and Co between gases by 0.45 eV on average, or 18% (HSE06 by 0.30 eV). The scale of Cu is set in a metallic crystal, and carries over to other materials less well. On such scales r²SCAN's binding energies of gases were off from measurements by -0.1 to +0.1 eV for Sn, -1.2 to -0.3 eV for Ti, -1.1 to -0.3 eV for Cr, +0.3 to +0.4 eV for Fe and +0.2 to +0.9 eV for Co (at most 0.3%), and no other element was tested. A distance between such a line and another element's has that error too, and shifts between like compounds should be surer. On the molecules by which we chose the PAW files, r²SCAN's shifts differed on average from those of all-electron PySCF, whose whole core relaxes, by 0.03 eV for O (2%; 8 molecules; 0.05 eV in the final-state part alone), 0.05 eV for C (1%; 10 molecules; 0.03 eV in the final-state part alone) and 0.09 eV for Cu (16%; 3 molecules; 0.10 eV in the final-state part alone). In tests on a few insulators and semiconductors, a line moved by 0.03 eV on average and 0.16 at most with the holes twice as far apart, at the same coverage (21 holes, in PBEsol); by 0.03 eV on average and 0.10 at most with a thicker slab (9 holes, in PBEsol); by 0.01 eV on average and 0.08 at most with a finer k-mesh (15 holes, in PBEsol); by 0.03 eV on average and 0.13 at most with a cutoff of 600 eV and exact projectors (9 holes, in r²SCAN). Between our thin slabs of one compound, the distance of the substrate's own lines from each other varies by up to about 0.4 eV (0.7 in SrTiO₃). No shift of a surface species from a free molecule was checked against measurements, and such a one also has the error of the face's vacuum level. The lines are for this coverage, and include the field of the species in the other cells. In three PBEsol tests outside metals, a quarter of the coverage moved a line by 0.14 to 0.37 eV, or 14 to 27% of the species' change to the vacuum level. A line also depends on its structure: bonds 0.02 Å shorter moved one molecule's Hf 4f by 0.22 eV.", "doubts_on_the_structure": ["Its slab is in a rearranged form, 0.1 eV below that of the clean face whose lines are given here, and its energy counts from that lower one."], "substrate": {"about": "Its own lines are of a hole on one atom near the clean slab's middle, which is only 4 Å under its outermost atoms, moved by their initial-state shifts to the mean of that element's atoms there.", "binding_energy_eV": {"Cu 2p3/2": {"r²SCAN": 937.39, "HSE06": 937.46, "PBEsol": 937.4}, "O 1s": {"r²SCAN": 535.73, "HSE06": 535.67, "PBEsol": 536.01}}, "standard_deviation_of_those_atoms'_levels_in_r²SCAN_eV": {"Cu": 0.1, "O": 0.0}, "electronic_permittivity_in_the_slab's_middle_in_r²SCAN": 10.0, "change_of_the_vacuum_level_from_the_clean_face's_in_r²SCAN_eV": -0.95}, "lines": [{"line": "O 1s", "atom": "O1", "which_is": "O in iPrOH, bonded to H and C, and to Cu of the surface", "atoms_like_it_with_itself": 1, "bond_lengths_ang": {"H": [0.98], "C": [1.46], "surface Cu": [1.91]}, "hydrogen_bonds": ["donated to O, 1.88 Å from the H"], "height_over_the_clean_face's_outermost_heavy_atom_ang": 1.2, "binding_energy_eV": {"r²SCAN": 538.58, "HSE06": 538.57, "PBEsol": 538.61}, "shifts": [{"from": "the substrate's own line", "eV": {"r²SCAN": 2.85, "HSE06": 2.9, "PBEsol": 2.6}, "initial-state_part_in_r²SCAN_eV": 1.05, "final-state_part_in_r²SCAN_eV": 1.8}, {"from": "free iPrOH's O bonded to H and C", "eV": {"r²SCAN": 0.08, "HSE06": 0.08, "PBEsol": 0.04}, "initial-state_part_in_r²SCAN_eV": 2.5, "final-state_part_in_r²SCAN_eV": -2.42}], "in_r²SCAN": {"bader_charge_without_and_with_the_hole_e": [-1.2, null], "species'_gain_of_bader_electrons_with_the_hole": 0.24, "correction_for_the_hole's_images_already_included_eV": 2.57}}, {"line": "C 1s", "atom": "C2", "which_is": "C in iPrOH, bonded to H, O and 2 C", "atoms_like_it_with_itself": 1, "bond_lengths_ang": {"H": [1.1], "O": [1.46], "C": [1.51, 1.51]}, "height_over_the_clean_face's_outermost_heavy_atom_ang": 2.4, "doubt": "Its energy was slow to settle, probably as electrons drifted into a level that the hole pulls down. So every functional's value may include some or all of that transfer, and a measured line may be split, or lie higher. ", "binding_energy_eV": {"r²SCAN": 292.24, "HSE06": 292.36, "PBEsol": 292.22}, "shifts": [{"from": "free iPrOH's C bonded to H, O and 2 C", "eV": {"r²SCAN": -0.01, "HSE06": 0.06, "PBEsol": -0.09}, "initial-state_part_in_r²SCAN_eV": 1.62, "final-state_part_in_r²SCAN_eV": -1.63}], "in_r²SCAN": {"bader_charge_without_and_with_the_hole_e": [0.43, -0.6], "species'_gain_of_bader_electrons_with_the_hole": 0.2, "correction_for_the_hole's_images_already_included_eV": 2.79}}, {"line": "C 1s", "atom": "C3", "which_is": "C in iPrOH, bonded to 3 H and C", "atoms_like_it_with_itself": 2, "bond_lengths_ang": {"H": [1.09, 1.09, 1.1], "C": [1.51]}, "height_over_the_clean_face's_outermost_heavy_atom_ang": 2.3, "binding_energy_eV": {"r²SCAN": 290.29, "HSE06": 290.34, "PBEsol": 290.23}, "shifts": [{"from": "free iPrOH's C bonded to 3 H and C", "eV": {"r²SCAN": -0.27, "HSE06": -0.23, "PBEsol": -0.36}, "initial-state_part_in_r²SCAN_eV": 1.32, "final-state_part_in_r²SCAN_eV": -1.59}], "in_r²SCAN": {"bader_charge_without_and_with_the_hole_e": [0.05, -1.13], "species'_gain_of_bader_electrons_with_the_hole": 0.14, "range_of_the_like_atoms'_initial-state_shifts_from_this_one_eV": [0.0, 0.09], "correction_for_the_hole's_images_already_included_eV": 2.79}}, {"line": "Cu 2p3/2", "atom": "Cu4", "which_is": "surface Cu bonded to O, and to O of the species", "atoms_like_it_with_itself": 1, "bond_lengths_ang": {"O": [1.85], "species O": [1.91]}, "height_over_the_clean_face's_outermost_heavy_atom_ang": -0.6, "binding_energy_eV": {"r²SCAN": 937.69, "HSE06": 937.77, "PBEsol": 937.67}, "shifts": [{"from": "the substrate's own line", "eV": {"r²SCAN": 0.3, "HSE06": 0.31, "PBEsol": 0.27}, "initial-state_part_in_r²SCAN_eV": -0.21, "final-state_part_in_r²SCAN_eV": 0.51}], "in_r²SCAN": {"bader_charge_without_and_with_the_hole_e": [0.56, 1.14], "correction_for_the_hole's_images_already_included_eV": 2.22}}], "agreement_of_the_functionals": {"shifts_whose_sign_they_agree_on": 3, "shifts_whose_sign_they_disagree_on": 0, "other_shifts_within_0.1_eV_of_zero_in_one_or_more": 2, "their_mean_span": "0.13 eV, or 19% of the shifts' mean size"}, "clean_face's_top_atoms'_binding_energies_in_r²SCAN_eV": ["O bonded to 3 Cu, 0.0 Å deep: 535.11", "Cu bonded to 2 O, 0.7 Å deep: 937.66", "O bonded to 4 Cu, 1.1 Å deep: 536.13", "Cu bonded to O, 1.2 Å deep: 937.54", "O bonded to 4 Cu, 2.5 Å deep: 535.58"], "structure": {"about": "In Å, with z along the outward normal. The atoms with lines are numbered, and the rest of the species and the slab's nearest atoms follow.", "cell_ang": [[11.965, 0.0, 0.0], [-5.982, 10.362, 0.0], [0.0, 0.0, 22.0]], "atoms": ["O1 0.00 0.00 0.00", "C2 0.77 -0.37 1.19", "C3 2.07 0.40 1.11", "Cu4 0.65 0.18 -1.79", "C 0.96 -1.87 1.24", "H 2.68 0.03 0.28", "H 1.89 1.47 0.97", "H 2.64 0.25 2.03", "H 0.18 -0.02 2.04", "H 0.00 -2.39 1.22", "H 1.57 -2.21 0.40", "H 1.47 -2.15 2.17", "H -0.81 -0.55 -0.08", "O 1.21 0.27 -3.55", "O -2.07 -1.29 -1.26", "Cu -2.17 0.37 -2.02", "Cu -0.67 -2.17 -2.05", "Cu 2.61 -2.57 -1.92", "Cu -0.31 -0.50 -4.30", "Cu 4.34 -0.33 -1.91", "Cu -0.34 2.77 -1.96", "O 0.89 -3.15 -2.27", "O 1.25 3.26 -1.23", "O 4.18 -2.00 -1.23", "Cu 2.72 2.42 -1.83", "Cu 1.24 1.98 -4.28", "Cu 2.68 -0.61 -4.26", "O 4.25 1.48 -2.28", "O -2.08 2.20 -2.27", "Cu 0.85 -4.93 -1.80"]}, "run_times": ["the ground state of a slab in VASP, in PBEsol and then r²SCAN and then HSE06, with its answer to a field (108 atoms): 3,326 s on 16 vCPUs (Intel Xeon).", "a core hole of a slab in VASP, in PBEsol and then r²SCAN and then HSE06, 4 runs (108 atoms): 1,712 to 2,416 s each on 16 vCPUs (AMD EPYC)."]}